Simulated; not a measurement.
{"formula": "C10H10N2", "space_group": "Fdd2", "property": "effective masses", "method": {"name": "r²SCAN+rVV10 without spin–orbit coupling or phonons, as the bare bands' conductivity masses, averaged over each edge's carriers at 300 K", "program": "The DFT code and BoltzTraP2 26.3.1", "known_error": "We have no test on crystals of molecules or on bands as narrow as its electrons', whose masses depend strongly on the functional, and whose real carriers often hop as small polarons."}, "notes": ["A carrier's mass is the harmonic mean over directions.", "The distance to the next band is the least at one k-point, among the states within 0.1 eV of the edge.", "Values are capped at 50 mₑ. A heavier mass is only rough, and the interpolation's noise can make it far too light.", "Coordinates of k are in the reciprocal axes of the conventional cell.", "The remaining notes are on the crystal's structure and ground state.", "In a crystal of molecules, the gap in r²SCAN+rVV10 was typically 35 to 45% narrower than by G₀W₀ in our tests."], "caution": "Some of these results are doubtful; see the notes after them.", "structure": {"cell": {"a": 13.01, "b": 19.165, "c": 6.258}, "sites": [["C", "8a", 0, 0, 0], ["C", "8a", 0, 0, 0.2273], ["C", "16b", 0.011, 0.0644, 0.3342], ["C", "16b", 0.0202, 0.1194, 0.9887], ["C", "16b", 0.0205, 0.1238, 0.2147], ["C", "16b", 0.0273, 0.185, 0.8602], ["H", "16b", 0.0118, 0.0652, 0.5081], ["H", "16b", 0.0288, 0.1744, 0.2897], ["H", "16b", 0.0449, 0.2861, 0.3758], ["H", "16b", 0.0397, 0.1733, 0.6918], ["H", "16b", 0.0893, 0.2185, 0.9186], ["N", "16b", 0.011, 0.0596, 0.8849]], "relaxed_in": "r²SCAN+rVV10", "starting_structure": "a measured one from the Crystallography Open Database"}, "values": {"electron_mass_mₑ": 4.4, "electron_masses_by_direction_mₑ": {"along b": 2.7, "along c": 4.1, "along a": 16}, "electron_density_of_states_mass_mₑ": 6.5, "effective_density_of_conduction_states_at_300_K_per_cm3": 4.2e+20, "conduction_bottom_at": "Γ", "distance_to_the_next_conduction_band_eV": 0.0, "hole_mass_mₑ": 1.8, "hole_masses_by_direction_mₑ": {"along c": 0.62, "along b": "over 50", "along a": "over 50"}, "hole_density_of_states_mass_mₑ": 8.4, "effective_density_of_valence_states_at_300_K_per_cm3": 6.1e+20, "valence_top_at": "near k = (0.01, 0.01, 0.49)", "distance_to_the_next_valence_band_eV": 0.0}, "ground_state": {"method": "r²SCAN+rVV10", "program": "dft", "energy_above_hull_meV_per_atom": 147, "magnetic_order": "none"}, "notes_on_the_results": {"notes": ["Holes, whose edge lies at a point near k = (0.01, 0.01, 0.49): 0.62 mₑ along c, 86 along b and 210 along a, with a harmonic mean of 1.85. Their density-of-states mass, with all bands and valleys, is 8.39 mₑ. At the edge's own wavevector, the next band lies 0.05 eV lower. Among the states within 0.1 eV of the edge, that vertical distance falls to zero.", "HSE06 puts the valence top at Γ, so the holes' masses may differ from these."]}, "run_times": {"this_property": ["r²SCAN+rVV10 single point with band energies, 6 runs (44 atoms, 24 k-points): from 9 s (bands at 2 k-points) to 56 s (bands at 320 k-points) on 16 vCPUs, summing to 2.8 min.", "BoltzTraP2, band interpolation and Boltzmann transport (44 atoms, 6 bands, 468 irreducible k-points): 6 s on 4 vCPUs (AMD EPYC).", "Together these used 44 vCPU-minutes."]}}